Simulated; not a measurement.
{"formula": "CaGeO3", "space_group": "Pnma", "property": "point defect", "of": {"defect": "interstitial Ge"}, "method": {"name": "HSE06 supercell at one k-point, with the atoms held where r²SCAN left them after a search in PBEsol, and corrected for its size", "program": "VASP 6.6.1, with our DFT code for the band gap and the permittivities, and pydefect 0.10.1 for the correction", "known_error": "This sort of defect wasn't checked systematically, but donors' levels deeper than 0.1 eV were 0.3 eV from measured ones on average, and anion vacancies' 0.5 eV."}, "notes": ["Charges from +4 to 0 were calculated, in a supercell of 80 atoms whose images lie 10.5 Å apart. There, at one mean-value k-point, away from Γ, VASP relaxed 19 defect structures with PBEsol, and then, with r²SCAN, the best at each charge that the defect held. A relaxation stops, often at its first step in the second functional, once it is predicted to gain under 4 meV more in the first or 8 meV in the second, and that gain is counted. One that runs out of steps may have up to 50 meV left. The size correction (after Kumagai and Oba) uses a static permittivity of 17.1 to 19.0 by axis.", "Only its likeliest places were calculated, so a lower one may have been missed. Only the nearest neighbours are listed, so longer bonds may be left out.", "The remaining notes are on the crystal's structure and ground state.", "A real form can lie above another if it is made at high pressure or temperature. DFT can also misrank two forms, as r²SCAN puts rutile above anatase, and hcp Co above bcc.", "The gap in r²SCAN is typically 20 to 30% too narrow, by our tests."], "caution": "Some of these results are doubtful; see the notes after them.", "structure": {"cell": {"a": 5.285, "b": 7.449, "c": 5.261}, "sites": [["Ca", "4c", 0.035, 0.25, 0.493], ["Ge", "4a", 0, 0, 0], ["O", "4c", 0.4882, 0.25, 0.5676], ["O", "8d", 0.2145, 0.5351, 0.7136]], "relaxed_in": "r²SCAN", "starting_structure": "a calculated one from the Materials Project"}, "values": {"host_band_gap_eV": 3.88, "stable_charges": null, "transition_levels": [{"charges": "+4/+2", "above_valence_band_eV": 2.36, "below_conduction_band_eV": 1.53}, {"charges": "+2/0", "above_valence_band_eV": null, "below_conduction_band_eV": null}]}, "ground_state": {"method": "r²SCAN", "program": "our DFT code", "energy_above_hull_meV_per_atom": 65, "magnetic_order": "none"}, "notes_on_the_results": {"notes": ["VASP then ran HSE06 on five of the defect's structures and on the perfect cell, with the atoms held. Those are the states that were stable in r²SCAN or might become so, and the hybrid hasn't tested any other charge. The valence-band top is the perfect cell's highest level, moved by r²SCAN's step from its k-point to the true top, and the gap of 3.9 eV is HSE06's by our DFT code.", "As the Fermi level rises through the gap, the defect's charge seems to go from +4 to +2, then 0. (+4/+2) lies 2.36 eV above the valence-band top and 1.53 eV below the conduction-band bottom. It takes more than one electron at once (negative U), and there the charge +3 lies 0.23 eV higher. (+2/0) isn't settled: at a charge of +1, its electron might trap itself in so polar a crystal, and no distortion that would trap it was calculated. Whatever that state's energy, the charges +2 and 0 cross 3.63 eV above the valence-band top and 0.26 eV below the conduction-band bottom. The charge of 0 may not be stable at all, since the state at a charge of +1 may lie lower. No negative state was found to be stable in the gap.", "Counting from the valence-band top, the study from r²SCAN's energies, in the same gap, has (+4/+2) at 2.33 eV; (+2/0) unsettled at 3.69 eV.", "At a charge of +2, it has 3 O at 1.90 to 1.99 Å, and one Ca atom has moved 1.1 Å away from it. At a charge of 0, it has 3 O at 1.98 to 2.01 Å and 1 Ge at 2.16 Å, and one Ca atom has moved 0.9 Å away from it. At a charge of +4, it has 6 O at 1.82 to 2.03 Å, and one Ca atom has moved 1.0 Å away from it.", "No run was made at a negative charge, since the search stops where PBEsol shows no level of the defect's own for more electrons, so such a state isn't ruled out.", "These further numbers aren't settled. By HSE06's own states, at +4, +3, +2, +1 and 0, (+2/+1) lies 0.47 eV inside the conduction band.", "HSE06 often makes so wide a gap too narrow, by a few tenths of an eV or, in the widest, by over 2 eV, so levels may lie further from one edge or both than is given, and one just inside the true gap may be missed.", "The remaining notes are on the crystal's structure and ground state.", "The crystal lies 65 meV per atom above another structure of this formula, one from the Materials Project in space group I4_1/a."]}, "run_times": {"this_property": ["Our DFT code, r²SCAN single point (20 atoms, 54 k-points): 9 s on 4 vCPUs (AMD EPYC).", "Our DFT code, HSE06 single point (20 atoms, 54 k-points): 46 s on 16 vCPUs (AMD EPYC).", "Our DFT code, r²SCAN single point with band energies (20 atoms, 96 k-points, bands at 4 k-points): 15 s on 4 vCPUs (AMD EPYC).", "Our DFT code, r²SCAN DFPT Γ-point phonons, permittivity and Born charges with their ground state (20 atoms, 72 k-points, further k-points of its own for the field's response): 61 s on 16 vCPUs (AMD EPYC).", "pydefect, finite-size charge corrections, 22 runs: 2 to 3 s each on 4 vCPUs, summing to 47 s.", "Its runs, timed or not, include those on the perfect crystal, and the semilocal search for the defect's structures."]}}